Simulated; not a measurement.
{"series": "Core levels after adsorption of compounds of B on bare Cu(111)", "what_changes": "the ligands", "about": "These values are gathered from the members' own records, and the series may have further members that aren't given here. A pair of members is compared in the methods that have both. The methods disagree on it if two put it in opposite orders, each by more than any stated margin, and it's otherwise too close to tell if one is within that margin. Signs are counted likewise. A percentage is null where the mean size is within the margin. Agreement between methods doesn't show that they're right.", "quantities": [{"quantity": "B 1s binding energy from the Fermi level, in eV", "methods_and_checks": ["Plane-wave PAW DFT in VASP 6.6.1, as the difference of total energies with and without a core hole, corrected on a surface for the hole's periodic images. Each functional takes the same structure, which r²SCAN+rVV10 in our DFT code relaxed, mostly from a learned potential's proposal. Each element's binding energies are tied to one measured line, so the functionals' agreement on their size shows little, and it's their changes between members that test them. The runs have a frozen core, and on our test molecules r²SCAN's 2p shifts of Al, Si, P and S were on average 6 to 7% larger than all-electron PySCF's, by up to 0.6 eV, and some metals' were off by as large a share or more. A small shift whose initial- and final-state parts nearly cancel can be off by a larger one. A member with unlike atoms of an element gives the sort that its note names. Unless the quantity names an element, that atom can be of another element from one member to the next, as the one that binds comes first. Outside metals each face has its own zero, its vacuum level, so a change of binding energy between faces includes that of their potentials, and spectra wouldn't show it as it stands. Members can differ in their site and coverage, and their own records have the known errors."], "members": [{"member": "BH3", "note": "1s of B in BH3, bonded to 3 H, and to 3 Cu of the surface; its sort is unchecked against measurements", "r²SCAN": 187.78, "RPBE": 188.21, "PBEsol": 188.11}, {"member": "BCl3", "note": "1s of B in BCl3, bonded to 3 Cl, and to 3 Cu of the surface; its sort is unchecked against measurements", "r²SCAN": 191.44, "RPBE": 191.74, "PBEsol": 191.71}, {"member": "BBr3", "note": "1s of B in BBr3, bonded to 3 Br, and to 3 Cu of the surface; its sort is unchecked against measurements", "r²SCAN": 191.28, "RPBE": 191.58, "PBEsol": 191.59}], "agreement": {"margin": 0.1, "all methods": {"on_each_member's_sign": {"agree": 3, "disagree": 0}, "on_each_pair's_order": {"agree": 3, "disagree": 0}}, "RPBE against r²SCAN": {"on_each_member's_sign": {"agree": 3, "disagree": 0}, "on_each_pair's_order": {"agree": 3, "disagree": 0}, "mean_difference": 0.343, "mean_absolute_difference_as_percent_of_the_mean_size": 0.2, "mean_absolute_difference_in_changes_between_members_as_percent_of_their_mean_size": 3.6}, "PBEsol against r²SCAN": {"on_each_member's_sign": {"agree": 3, "disagree": 0}, "on_each_pair's_order": {"agree": 3, "disagree": 0}, "mean_difference": 0.303, "mean_absolute_difference_as_percent_of_the_mean_size": 0.2, "mean_absolute_difference_in_changes_between_members_as_percent_of_their_mean_size": 1.6}}}, {"quantity": "shift of the named atom's line from the free molecule's, in eV", "methods_and_checks": ["Plane-wave PAW DFT in VASP 6.6.1, as the difference of total energies with and without a core hole, corrected on a surface for the hole's periodic images. Each functional takes the same structure, which r²SCAN+rVV10 in our DFT code relaxed, mostly from a learned potential's proposal. Each element's binding energies are tied to one measured line, so the functionals' agreement on their size shows little, and it's their changes between members that test them. The runs have a frozen core, and on our test molecules r²SCAN's 2p shifts of Al, Si, P and S were on average 6 to 7% larger than all-electron PySCF's, by up to 0.6 eV, and some metals' were off by as large a share or more. A small shift whose initial- and final-state parts nearly cancel can be off by a larger one. A member with unlike atoms of an element gives the sort that its note names. Unless the quantity names an element, that atom can be of another element from one member to the next, as the one that binds comes first. Outside metals each face has its own zero, its vacuum level, so a change of binding energy between faces includes that of their potentials, and spectra wouldn't show it as it stands. Members can differ in their site and coverage, and their own records have the known errors."], "members": [{"member": "BH3", "note": "1s of B in BH3, bonded to 3 H, and to 3 Cu of the surface; counted from free BH3's B bonded to 3 H; its sort is unchecked against measurements", "r²SCAN": -5.21, "RPBE": -5.4, "PBEsol": -5.16}, {"member": "BCl3", "note": "1s of B in BCl3, bonded to 3 Cl, and to 3 Cu of the surface; counted from free BCl3's B bonded to 3 Cl; its sort is unchecked against measurements", "r²SCAN": -3.69, "RPBE": -3.63, "PBEsol": -3.34}, {"member": "BBr3", "note": "1s of B in BBr3, bonded to 3 Br, and to 3 Cu of the surface; counted from free BBr3's B bonded to 3 Br; its sort is unchecked against measurements", "r²SCAN": -3.15, "RPBE": -3.06, "PBEsol": -2.81}], "agreement": {"margin": 0.1, "all methods": {"on_each_member's_sign": {"agree": 3, "disagree": 0}, "on_each_pair's_order": {"agree": 3, "disagree": 0}}, "RPBE against r²SCAN": {"on_each_member's_sign": {"agree": 3, "disagree": 0}, "on_each_pair's_order": {"agree": 3, "disagree": 0}, "mean_difference": -0.0133, "mean_absolute_difference_as_percent_of_the_mean_size": 2.8, "mean_absolute_difference_in_changes_between_members_as_percent_of_their_mean_size": 13.6}, "PBEsol against r²SCAN": {"on_each_member's_sign": {"agree": 3, "disagree": 0}, "on_each_pair's_order": {"agree": 3, "disagree": 0}, "mean_difference": 0.247, "mean_absolute_difference_as_percent_of_the_mean_size": 6.1, "mean_absolute_difference_in_changes_between_members_as_percent_of_their_mean_size": 14.6}}}, {"quantity": "shift from the substrate's own line, of a surface atom that the species has changed, in eV", "methods_and_checks": ["Plane-wave PAW DFT in VASP 6.6.1, as the difference of total energies with and without a core hole, corrected on a surface for the hole's periodic images. Each functional takes the same structure, which r²SCAN+rVV10 in our DFT code relaxed, mostly from a learned potential's proposal. Each element's binding energies are tied to one measured line, so the functionals' agreement on their size shows little, and it's their changes between members that test them. The runs have a frozen core, and on our test molecules r²SCAN's 2p shifts of Al, Si, P and S were on average 6 to 7% larger than all-electron PySCF's, by up to 0.6 eV, and some metals' were off by as large a share or more. A small shift whose initial- and final-state parts nearly cancel can be off by a larger one. A member with unlike atoms of an element gives the sort that its note names. Unless the quantity names an element, that atom can be of another element from one member to the next, as the one that binds comes first. Outside metals each face has its own zero, its vacuum level, so a change of binding energy between faces includes that of their potentials, and spectra wouldn't show it as it stands. Members can differ in their site and coverage, and their own records have the known errors."], "members": [{"member": "BH3", "note": "2p3/2 of surface Cu bonded to H and 9 Cu, and to B of the species; its sort is unchecked against measurements", "r²SCAN": 0.03, "RPBE": 0.04, "PBEsol": 0.04}, {"member": "BCl3", "note": "2p3/2 of surface Cu bonded to 9 Cu, and to B and Cl of the species; its sort is unchecked against measurements", "r²SCAN": -0.01, "RPBE": -0.02, "PBEsol": -0.01}, {"member": "BBr3", "note": "2p3/2 of surface Cu bonded to 9 Cu, and to B and Br of the species; its sort is unchecked against measurements", "r²SCAN": 0.09, "RPBE": 0.08, "PBEsol": 0.09}], "agreement": {"margin": 0.1, "all methods": {"on_each_member's_sign": {"agree": 0, "disagree": 0, "too_close_to_tell": 3}, "on_each_pair's_order": {"agree": 0, "disagree": 0, "too_close_to_tell": 3}}, "RPBE against r²SCAN": {"on_each_member's_sign": {"agree": 0, "disagree": 0, "too_close_to_tell": 3}, "on_each_pair's_order": {"agree": 0, "disagree": 0, "too_close_to_tell": 3}, "mean_difference": -0.00333, "mean_absolute_difference_as_percent_of_the_mean_size": null, "mean_absolute_difference_in_changes_between_members_as_percent_of_their_mean_size": null}, "PBEsol against r²SCAN": {"on_each_member's_sign": {"agree": 0, "disagree": 0, "too_close_to_tell": 3}, "on_each_pair's_order": {"agree": 0, "disagree": 0, "too_close_to_tell": 3}, "mean_difference": 0.00333, "mean_absolute_difference_as_percent_of_the_mean_size": null, "mean_absolute_difference_in_changes_between_members_as_percent_of_their_mean_size": null}}}]}